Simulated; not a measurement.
{"formula": "Ca4SbAsBr2", "space_group": "P2/m", "property": "refractive index and optical absorption", "method": {"name": "r²SCAN+rVV10 by independent particles, moved to HSE06's gap, without excitons, local fields, phonons or spin–orbit coupling", "program": "dft", "known_error": "In our tests on 54 crystals with direct gaps over 1.2 eV, it missed the refractive index measured below the gap by 3% on average, while Abbe numbers were about a quarter too high, and absorption near the edge was often only half the measured."}, "notes": ["If p, d or f levels of Sb form a band edge, spin–orbit coupling mixes them, which can brighten a weak or forbidden transition, though not one that parity forbids, and can shrink the spread between polarisations.", "The onsets share the error of HSE06's gap. In our tests on 150 semiconductors to which it gave 1 to 4 eV, HSE06 missed the measured gap by 0.3 eV on average, and was up to about 1 eV too narrow in ionic ones.", "The remaining notes are on the crystal's structure and ground state.", "The gap in r²SCAN+rVV10 is typically 20 to 30% too narrow, by our tests."], "caution": "Some of these results are doubtful; see the notes after them.", "values": {"refractive_index_at_long_wavelengths": 2.43, "electronic_permittivity": 5.92, "refractive_index_at_589_nm": 2.8, "refractive_index_at_589_nm_by_polarisation": {"nearly perpendicular to the bc plane": 2.67, "along b": 2.82, "at 3° from c": 2.92}, "birefringence_at_long_wavelengths": 0.072, "birefringence_at_589_nm": 0.25, "abbe_number": null, "onset_of_direct_absorption_at_1_per_μm_eV": 1.84, "onset_above_band_gap_eV": 0.21, "onset_of_direct_absorption_at_10_per_μm_eV": 2.51, "direct_absorption_at_589_nm_per_μm": 1.9, "efficiency_of_an_ideal_solar_cell_0.5_μm_thick_by_direct_absorption_percent": 23.7}, "structure": {"cell": {"a": 7.469, "b": 4.408, "c": 7.659, "beta": 110.04}, "sites": [["Ca", "2m", 0.2142, 0, 0.7285], ["Ca", "2n", 0.2185, 0.5, 0.2513], ["Sb", "1a", 0, 0, 0], ["As", "1f", 0, 0.5, 0.5], ["Br", "1e", 0.5, 0.5, 0], ["Br", "1g", 0.5, 0, 0.5]], "relaxed_in": "r²SCAN+rVV10", "starting_structure": "a calculated one from the Alexandria database"}, "ground_state": {"method": "r²SCAN+rVV10", "program": "dft", "energy_above_hull_meV_per_atom": 53, "magnetic_order": "none"}, "notes_on_the_results": {"notes": ["Every transition is moved up by 0.34 eV, which makes the least direct gap 1.63 eV, as in HSE06. That is also its band gap.", "The transition across r²SCAN+rVV10's least direct gap, at Γ, is weak: its Kane energy 2|p|²/m is 0.50 eV, as a mean over polarisations. The first transition at that point whose mean Kane energy is 1 eV or more lies 0.95 eV higher.", "Some polarisation reaches 1 per μm at 1.66 eV, and at 2.36 eV all of them do, a spread of 0.70 eV. The first polarisation lies along b and the last nearly perpendicular to the bc plane, 90° apart.", "Up to 9 eV, the mean ε₂, smoothed by 0.1 eV, has peaks of 7.3 at 4.0 eV and 6.1 at 5.4 eV.", "Light of 589 nm lies above the direct gap, so the index there is the real part of a complex one, which we haven't tested and which can change fast with the wavelength. The mean index rises by 0.2518 from 656 to 486 nm, for an Abbe number of 7.2, which doesn't count, since the crystal absorbs at or near those wavelengths.", "Sunlight (AM1.5G) offers 24.7 mA/cm² above the band gap of 1.63 eV, of which a film 500 nm thick on a mirror, with no reflection at its front, absorbs 19.5. With only the radiative loss of a perfect absorber with that gap, a film's efficiency would be 23.7%.", "Spin–orbit coupling, which is left out, narrows the least direct gap by 0.09 eV, and may move the onsets by as much."]}, "run_times": {"this_property": ["HSE06 single point with band energies (8 atoms, 54 k-points, bands at 5 k-points): 19 s on 16 vCPUs (Intel Xeon).", "r²SCAN+rVV10 single point with independent-particle optics (8 atoms, 80 k-points, 105 bands, k·p interpolation between the k-points): 40 s on 4 vCPUs (Intel Xeon).", "r²SCAN+rVV10 single point with independent-particle optics (8 atoms, 80 k-points, 1 k-point for the optics, 34 empty bands): 20 s on 4 vCPUs (Intel Xeon).", "Together these used 9.1 vCPU-minutes."]}}